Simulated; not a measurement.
{"formula": "MgF2", "space_group": "Pbcn", "property": "band gap under pressure", "method": {"name": "r²SCAN, from cells of slightly less and more volume with the shape and atoms relaxed, at 0 K", "program": "dft", "known_error": "In our tests of r²SCAN on nine mostly stiff crystals without moments, the gap's dE/d ln V was on average 1.0 eV from the measured one and its dE/dP 7 meV per GPa, though a soft crystal's error per GPa can be many times that."}, "notes": ["The remaining notes are on the crystal's structure and ground state.", "The gap of a halide in r²SCAN is typically 25 to 35% too narrow, by our tests."], "structure": {"cell": {"a": 4.582, "b": 5.554, "c": 5.045}, "sites": [["Mg", "4c", 0, 0.1565, 0.25], ["F", "8d", 0.2297, 0.1151, 0.5822]], "relaxed_in": "r²SCAN", "starting_structure": "a calculated one from the Materials Cloud three-dimensional crystals database, as copied in the data set Massive Atomic Diversity"}, "values": {"gap_slope_with_pressure_meV_per_GPa": 69.4, "gap_slope_with_log_volume_eV": -7.01, "least_direct_gap_slope_with_log_volume_eV": -7.01, "hydrostatic_bulk_modulus_GPa": 101}, "measured": ["Measured: bulk modulus 69 GPa (α-PbO2 type)."], "ground_state": {"method": "r²SCAN", "program": "dft", "energy_above_hull_meV_per_atom": 7, "band_gap_eV": 8.27, "magnetic_order": "none"}, "notes_on_the_results": {"notes": ["With 2% less and more volume (steps of 0.02 in ln V), and the shape and atoms relaxed, the pressure changes by +2.11 and −1.94 GPa, which is a bulk modulus of 101 GPa. Each 1% of volume changes a by 0.39%, b by 0.31% and c by 0.30%.", "The r²SCAN gap changes by +141 meV when squeezed and by −140 meV when stretched, so dE/d ln V is −7.01 eV and dE/dP is 69.4 meV per GPa.", "The gap stays direct, so the least direct gap has nearly the same slope.", "The remaining notes are on the crystal's structure and ground state.", "The crystal lies 7 meV per atom above another structure of this formula, one from the Materials Project in space group P4_2/mnm."]}, "run_times": {"this_property": ["r²SCAN relaxation in a fixed cell, 6 runs (12 atoms, 300 k-points): from 5 s (1 step) to 12 s (4 steps) on 16 vCPUs (AMD EPYC), summing to 45 s.", "r²SCAN single point with band energies, 3 runs (12 atoms, 72 k-points, bands at 66 k-points): 8 to 9 s each on 4 vCPUs (AMD EPYC), summing to 25 s.", "Together these used 14 vCPU-minutes."]}}